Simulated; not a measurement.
{"formula": "TlInP2Se6", "space_group": "P-1", "property": "the gap in a hybrid made for molecules, with unscreened exchange at long range", "method": {"name": "a long-range corrected hybrid, starting from the crystal as relaxed in r²SCAN+rVV10", "program": "dft", "settings": {"hybrid": "LC-wPBE"}, "run_in": "LC-ωPBE", "as_run": ["The DFT code calculated the crystal as relaxed in r²SCAN+rVV10, with no atom moved, in LC-ωPBE, which has no exact exchange at short range and 100% at long range, on PBE."], "in_general": "CAM-B3LYP (Yanai et al., 2004) and LC-ωPBE (Vydrov and Scuseria, 2006) lack a crystal's screening. Spin–orbit coupling and zero-point motion are left out. Allowing for those, in our tests CAM-B3LYP's gaps were 1 to 3 eV too wide in semiconductors and main-group oxides, and LC-ωPBE's 4 to 5, reaching 5 and 7 with partly filled d shells. CAM-B3LYP was within about 1 eV in alkali halides and alkaline-earth fluorides. The DFT code gives the levels and the moments. Our own scripts find the band edges, taking levels between the k-mesh's points from a like hybrid of shorter range.", "caveats": ["Spin–orbit coupling, which is left out, may narrow this gap. In our tests on 202 insulators with thallium, pooled over methods from PBE and r²SCAN to hybrids and G₀W₀, it took 0.15 eV off the gap in the median, and up to 1.0."]}, "notes": ["The DFT code calculated the crystal as relaxed in r²SCAN+rVV10, with no atom moved, in LC-ωPBE, which has no exact exchange at short range and 100% at long range, on PBE."], "values": {"band_gap_by_LC-ωPBE_in_eV": 6.57}, "structure": {"cell": {"a": 6.47, "b": 7.585, "c": 12.169, "alpha": 100.61, "beta": 93.65, "gamma": 113.3}, "sites": [["Tl", "2i", 0.185, 0.3244, 0.0385], ["In", "2i", 0.293, 0.0689, 0.5919], ["P", "2i", 0.0689, 0.6562, 0.2958], ["P", "2i", 0.1996, 0.9485, 0.2458], ["Se", "2i", 0.0545, 0.2848, 0.5383], ["Se", "2i", 0.0944, 0.9788, 0.7758], ["Se", "2i", 0.2003, 0.5556, 0.8321], ["Se", "2i", 0.3292, 0.9146, 0.0897], ["Se", "2i", 0.3585, 0.5775, 0.3152], ["Se", "2i", 0.4685, 0.1587, 0.3898]], "relaxed_in": "r²SCAN+rVV10", "starting_structure": "a measured one from the Crystallography Open Database"}, "notes_on_the_results": {"notes": ["Band gap (LC-ωPBE): 6.57 eV, indirect, from the zone-boundary point k = (0, 0.5, 0) to a point near k = (0, −0.09, 0.4). The least direct gap is 6.77 eV, at the zone-boundary point k = (0, 0.5, 0). Spin–orbit coupling, which is left out, may narrow this gap. In our tests on 202 insulators with thallium, pooled over methods from PBE and r²SCAN to hybrids and G₀W₀, it took 0.15 eV off the gap in the median, and up to 1.0. r²SCAN+rVV10's own gap is 1.77 eV, from a point near k = (0.43, −0.39, 0.52) to a point near k = (0, −0.09, 0.4), and its least direct gap is 1.86 eV. Here k is in the reciprocal axes of the conventional cell."]}, "run_times": {"this_calculation": ["LC-ωPBE single point (20 atoms, 18 k-points): 4.8 min on 32 vCPUs (AMD EPYC).", "The DFT code, double-range-separated hybrid single point with band energies (20 atoms, 18 k-points, bands at 14 k-points): 5.3 min on 32 vCPUs (AMD EPYC).", "Together these used 5.4 vCPU-hours."]}}